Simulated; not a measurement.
{"material": "amorphous SiO₂/largely crystalline HfO₂ with an oxide layer of 75% Ba and 25% Rb", "family": "dipole layers between amorphous silica and largely crystalline hafnia", "design": {"dopant": "Ba", "codopant": "Rb", "share": 25}, "added_cations_1e14_per_cm2": {"Ba": 5.44, "Rb": 1.81}, "method": "Learned potentials made this structure. NEP89 quenched the two films, and PET-MAD relaxed them, and then, with every mass set to 25 u, melted the middle of the stack at 5000 K, held it at 3200 K for 4.5 ps, cooled it to 1400 K in 9 ps and then to 100 K, and relaxed it. r²SCAN at 500 eV (PAW, Γ point, dipole correction) then relaxed it for up to 12 steps, towards 0.12 eV/Å. Atoms tagged 0 stayed where the potentials put them, and those tagged 2 moved as one body. The undoped stacks' and crystalline oxides' values were calculated beforehand in the DFT code, with the same PAW files. A threshold shift is the vacuum step of a blank, which is the same stack with a layer of HfO₂, less this stack's.", "check_against_measurements": "This method missed its check: for six elements, differences between mean shifts were 0.32 V off, where 0.25 was allowed and predicting no change gives 0.44. That supports a large change's direction, and not its size. The other quantities are unchecked. No measured shift was compared for Ba. No measured shift was compared for Rb.", "limits": "There is no silicon channel, gate metal or fixed charge, and the layer was put at the interface by hand. The potentials have no explicit long-range electrostatics. PET-MAD's energies favour large dipoles more than r²SCAN's do, so it probably exaggerates differences between layers. The slab's free faces can set its gap. The melt's height is fixed by an assumed volume for each oxide, which the added thickness mostly repeats.", "note": "This is one small glass. Its step scatters from glass to glass by 0.6 to 1.2 V, depending on the layer, so only the mean of many is a prediction. A state's shares are as the DFT code divides it among the atoms, and another division would give other shares.", "zero_of_the_shifts": "The blank only adds HfO₂ to HfO₂, which should shift nothing, yet its vacuum step lies 0.26 ± 0.05 V from that of the stack with no layer, for an unknown cause. So the zero of these shifts is unsure by about that much, and those from the blank were mostly more negative than the measured ones.", "threshold_shift_of_all_cells_V": {"mean": -1.419, "standard_error": 0.091, "cells": 123, "mean_from_the_stack_with_no_layer": -1.155}, "r2SCAN": {"vacuum_step_hafnia_less_silica_eV": -0.938, "slab_gap_eV": 4.155, "highest_filled_state_shares": {"O": 0.93, "Si": 0.03, "Hf": 0.0, "Rb": 0.01, "Ba": 0.02}, "lowest_empty_state_shares": {"O": 0.39, "Si": 0.0, "Hf": 0.61, "Rb": 0.0, "Ba": 0.0}, "threshold_shift_V": -1.006, "largest_force_left_eV_per_angstrom": 0.123, "dopants": {"Ba": {"effective_coordination_number": 5.15, "oxygen_bond_angstrom": 2.666, "share_of_its_oxygens_on_Si": 0.52, "share_of_its_oxygens_on_Hf": 0.56}, "Rb": {"effective_coordination_number": 6.29, "oxygen_bond_angstrom": 2.935, "share_of_its_oxygens_on_Si": 0.93, "share_of_its_oxygens_on_Hf": 0.14}}, "Si_O_Si_bridges": 42, "oxygens_on_one_Si": 12, "O_O_bonds": 0}, "structure_from_the_learned_potentials": {"cell_angstrom": [10.5, 10.5, 30.0], "elements": "O O O O O Si Si O Si Si Si Si O O O O O O Si O O O Si O Si Si O Si Si O O O O O O Si O O O O Si O O O O Si Si Si O O O Si Si Si O O O O O O O Si O O O Si O O Si Si O O Hf Hf O Hf Hf O Hf O O O O O Hf O O O O Hf O O Hf Hf Hf Hf Hf O Hf O O Hf Hf O O O O O O O O Hf O O Hf O Hf O O O O O Hf O O Hf O O O O O Hf O O O O Hf O Hf O O O Hf O Rb Ba O Ba Ba O O Ba Ba Rb O O Ba O O", "tags": "111000101010110100111100010011000101110011101011010100111101110001110000212121122211121111122121111122212111222222222221211111122122211121121222111111111111111", "positions_angstrom": [[6.762, 0.689, 15.402], [10.221, 8.332, 9.086], [2.105, 2.028, 11.962], [3.056, 2.138, 5.476], [9.836, 2.84, 7.768], [6.588, 8.017, 8.725], [9.272, 6.316, 12.538], [6.633, 6.939, 7.521], [2.874, 8.242, 9.594], [5.746, 5.693, 7.033], [5.691, 1.702, 11.328], [9.728, 3.36, 6.214], [7.311, 8.63, 14.846], [9.261, 4.818, 13.052], [7.892, 8.933, 8.571], [3.468, 9.877, 12.999], [4.562, 0.267, 6.643], [6.863, 2.815, 7.708], [6.67, 7.707, 13.686], [4.609, 2.746, 16.261], [9.151, 10.154, 15.938], [6.512, 7.245, 10.08], [1.737, 2.535, 6.309], [1.404, 1.349, 7.386], [3.181, 6.99, 6.889], [0.233, 6.934, 9.757], [0.522, 5.616, 8.718], [4.098, 9.515, 7.51], [0.914, 1.235, 11.213], [5.728, 6.577, 14.433], [2.936, 9.624, 8.661], [5.341, 8.984, 8.399], [10.031, 4.957, 6.339], [9.976, 1.528, 12.058], [1.696, 6.51, 6.487], [3.351, 3.584, 15.749], [3.924, 8.375, 10.825], [3.775, 7.832, 15.731], [3.284, 7.019, 8.523], [5.412, 4.876, 8.394], [4.531, 9.429, 11.923], [0.573, 1.976, 9.797], [5.712, 8.581, 12.703], [1.871, 3.975, 7.078], [4.766, 2.368, 12.487], [6.883, 3.196, 6.114], [3.186, 3.024, 12.662], [4.638, 6.439, 15.687], [3.531, 8.483, 6.387], [3.156, 4.483, 12.117], [0.426, 2.668, 5.354], [8.6, 0.659, 11.943], [5.512, 3.273, 8.509], [0.095, 1.511, 8.341], [9.703, 6.408, 10.891], [10.29, 7.243, 13.342], [1.65, 7.47, 10.349], [8.772, 10.106, 10.722], [6.562, 4.777, 5.984], [7.295, 1.651, 11.718], [1.142, 10.195, 11.079], [9.164, 9.564, 9.218], [9.449, 0.382, 8.243], [4.343, 6.039, 6.308], [8.344, 2.953, 5.506], [7.88, 10.176, 14.916], [5.605, 2.762, 10.049], [3.715, 5.156, 15.29], [0.892, 5.282, 7.179], [4.426, 1.811, 6.267], [4.299, 2.592, 7.69], [5.72, 2.302, 5.418], [7.443, 1.795, 24.216], [0.175, 3.005, 20.494], [2.19, 0.652, 24.636], [2.194, 5.242, 19.157], [3.942, 1.802, 24.216], [5.766, 9.51, 20.925], [9.547, 8.669, 17.318], [2.187, 5.905, 24.644], [0.439, 3.055, 22.637], [9.19, 8.345, 24.585], [5.635, 4.416, 20.981], [9.253, 9.476, 21.048], [4.163, 2.893, 20.507], [5.694, 0.652, 24.639], [3.688, 1.215, 19.587], [3.978, 4.082, 18.891], [2.211, 9.318, 20.892], [7.474, 3.282, 20.518], [8.913, 2.275, 19.623], [0.437, 5.581, 22.829], [3.938, 7.055, 24.214], [4.212, 8.24, 20.475], [9.19, 9.713, 23.107], [2.346, 8.295, 17.073], [0.298, 8.101, 20.528], [7.293, 4.631, 18.932], [9.108, 5.27, 18.318], [9.197, 4.145, 16.757], [9.188, 5.903, 24.646], [0.439, 1.798, 24.217], [5.691, 9.716, 23.111], [0.62, 8.953, 18.655], [5.69, 5.908, 24.643], [1.976, 6.423, 17.591], [6.009, 1.999, 20.21], [9.193, 4.35, 21.08], [7.442, 0.33, 22.818], [5.689, 3.094, 24.591], [9.191, 3.09, 24.599], [2.189, 9.719, 23.107], [2.186, 8.346, 24.58], [0.439, 8.307, 22.627], [7.44, 7.052, 24.216], [0.439, 0.334, 22.821], [9.189, 4.462, 23.124], [7.449, 3.053, 22.638], [5.686, 8.348, 24.586], [3.668, 8.932, 18.694], [3.94, 8.307, 22.627], [2.923, 2.847, 14.276], [2.222, 0.04, 19.132], [2.184, 3.811, 20.868], [0.893, 1.427, 19.513], [7.617, 8.533, 20.291], [0.334, 4.301, 18.933], [7.444, 8.302, 22.629], [3.939, 5.58, 22.83], [1.275, 6.468, 20.402], [3.943, 0.333, 22.823], [5.69, 4.468, 23.121], [2.192, 3.093, 24.591], [9.116, 6.804, 17.051], [3.773, 6.387, 19.897], [2.304, 10.446, 17.104], [0.438, 7.054, 24.213], [9.102, 7.149, 19.777], [5.447, 5.548, 19.018], [9.188, 0.647, 24.637], [1.979, 3.608, 16.581], [7.442, 5.579, 22.83], [2.187, 4.466, 23.12], [3.942, 3.055, 22.634], [8.904, 3.818, 10.349], [5.949, 0.62, 18.186], [6.085, 7.238, 19.888], [0.011, 2.03, 17.09], [0.906, 9.356, 13.467], [5.361, 6.141, 17.103], [0.684, 8.336, 16.023], [5.045, 5.881, 11.354], [0.463, 5.547, 15.222], [7.094, 3.712, 14.873], [7.705, 6.909, 12.746], [7.916, 9.331, 18.479], [4.21, 0.485, 15.096], [5.215, 0.181, 11.085], [8.455, 10.427, 13.38]]}, "structure_after_r2SCAN": {"cell_angstrom": [10.5, 10.5, 30.0], "elements": "O O O O O Si Si O Si Si Si Si O O O O O O Si O O O Si O Si Si O Si Si O O O O O O Si O O O O Si O O O O Si Si Si O O O Si Si Si O O O O O O O Si O O O Si O O Si Si O O Hf Hf O Hf Hf O Hf O O O O O Hf O O O O Hf O O Hf Hf Hf Hf Hf O Hf O O Hf Hf O O O O O O O O Hf O O Hf O Hf O O O O O Hf O O Hf O O O O O Hf O O O O Hf O Hf O O O Hf O Rb Ba O Ba Ba O O Ba Ba Rb O O Ba O O", "tags": "111000101010110100111100010011000101110011101011010100111101110001110000212121122211121111122121111122212111222222222221211111122122211121121222111111111111111", "positions_angstrom": [[7.418, 0.739, 15.556], [10.261, 8.35, 8.991], [2.081, 2.034, 12.038], [3.056, 2.138, 5.476], [9.836, 2.84, 7.768], [6.588, 8.017, 8.725], [9.476, 6.402, 12.452], [6.633, 6.939, 7.521], [2.905, 8.248, 9.592], [5.746, 5.693, 7.033], [5.715, 1.688, 11.297], [9.728, 3.36, 6.214], [7.371, 8.725, 14.818], [9.184, 4.917, 12.911], [7.892, 8.933, 8.571], [3.605, 9.919, 12.969], [4.562, 0.267, 6.643], [6.863, 2.815, 7.708], [6.939, 7.832, 13.529], [5.216, 2.66, 15.832], [9.696, 9.822, 15.651], [6.482, 7.238, 10.082], [1.737, 2.535, 6.309], [1.404, 1.349, 7.386], [3.181, 6.99, 6.889], [0.274, 6.969, 9.693], [0.522, 5.616, 8.718], [4.098, 9.515, 7.51], [0.926, 1.284, 11.186], [6.211, 6.467, 14.091], [2.936, 9.624, 8.661], [5.341, 8.984, 8.399], [10.031, 4.957, 6.339], [9.971, 1.598, 11.981], [1.696, 6.51, 6.487], [3.919, 3.53, 15.62], [3.962, 8.356, 10.825], [4.464, 7.713, 15.516], [3.284, 7.019, 8.523], [5.412, 4.876, 8.394], [4.619, 9.436, 11.864], [0.613, 2.034, 9.769], [5.854, 8.657, 12.633], [1.871, 3.975, 7.078], [4.771, 2.334, 12.449], [6.883, 3.196, 6.114], [3.215, 2.984, 12.712], [5.248, 6.293, 15.438], [3.531, 8.483, 6.387], [3.129, 4.474, 12.237], [0.426, 2.668, 5.354], [8.652, 0.652, 11.899], [5.512, 3.273, 8.509], [0.095, 1.511, 8.341], [9.75, 6.447, 10.798], [10.731, 7.086, 13.169], [1.665, 7.508, 10.33], [8.803, 10.102, 10.685], [6.562, 4.777, 5.984], [7.302, 1.603, 11.733], [1.16, 10.251, 11.003], [9.182, 9.555, 9.19], [9.449, 0.382, 8.243], [4.343, 6.039, 6.308], [8.344, 2.953, 5.506], [8.286, 10.103, 14.896], [5.632, 2.772, 10.047], [4.247, 5.063, 15.04], [0.892, 5.282, 7.179], [4.426, 1.811, 6.267], [4.299, 2.592, 7.69], [5.72, 2.302, 5.418], [8.269, 1.526, 23.915], [1.0, 2.805, 20.212], [3.016, 0.383, 24.334], [3.011, 4.913, 18.665], [4.768, 1.533, 23.915], [6.558, 9.232, 20.613], [10.259, 8.441, 17.098], [3.013, 5.636, 24.342], [1.265, 2.786, 22.336], [10.016, 8.076, 24.284], [6.469, 4.194, 20.671], [10.066, 9.183, 20.759], [4.978, 2.674, 20.221], [6.52, 0.382, 24.338], [4.435, 0.989, 19.379], [4.868, 3.802, 18.569], [3.015, 9.038, 20.617], [8.286, 3.029, 20.191], [9.725, 2.076, 19.264], [1.263, 5.311, 22.528], [4.763, 6.786, 23.912], [4.992, 7.942, 20.168], [10.016, 9.444, 22.806], [3.02, 8.153, 16.829], [1.133, 7.788, 20.238], [8.106, 4.377, 18.578], [9.915, 5.063, 18.033], [10.057, 3.976, 16.442], [10.013, 5.634, 24.345], [1.265, 1.529, 23.915], [6.517, 9.447, 22.81], [1.389, 8.731, 18.392], [6.515, 5.638, 24.342], [2.642, 6.292, 17.281], [6.808, 1.747, 19.979], [9.984, 4.099, 20.79], [8.268, 0.061, 22.517], [6.515, 2.824, 24.29], [10.017, 2.821, 24.298], [3.015, 9.45, 22.806], [3.012, 8.077, 24.278], [1.265, 8.037, 22.325], [8.266, 6.783, 23.914], [1.265, 0.064, 22.52], [10.015, 4.193, 22.823], [8.275, 2.784, 22.336], [6.512, 8.079, 24.284], [4.44, 8.737, 18.421], [4.766, 8.038, 22.326], [3.026, 2.817, 14.35], [2.973, -0.178, 18.922], [3.006, 3.584, 20.53], [1.649, 1.202, 19.252], [8.423, 8.232, 20.058], [1.096, 4.078, 18.662], [8.27, 8.033, 22.328], [4.765, 5.31, 22.529], [2.078, 6.18, 19.989], [4.769, 0.064, 22.522], [6.516, 4.198, 22.82], [3.018, 2.824, 24.29], [9.836, 6.606, 16.75], [4.548, 6.139, 19.443], [3.018, 10.324, 16.893], [1.264, 6.785, 23.912], [9.9, 6.882, 19.451], [6.262, 5.297, 18.697], [10.014, 0.378, 24.336], [2.827, 3.647, 16.794], [8.268, 5.31, 22.528], [3.013, 4.197, 22.819], [4.768, 2.786, 22.333], [8.904, 3.88, 10.323], [6.637, 0.192, 18.088], [6.873, 6.952, 19.638], [0.775, 1.858, 16.854], [1.078, 9.347, 13.393], [6.083, 5.906, 16.761], [1.374, 8.228, 15.757], [5.068, 5.838, 11.421], [1.122, 5.446, 14.862], [7.701, 3.674, 14.934], [8.155, 7.392, 12.613], [8.671, 9.078, 18.26], [4.829, 0.37, 14.962], [5.241, 0.184, 10.977], [8.633, 10.369, 13.306]]}, "run_times": ["melt and quench of 2 cells with the learned potential PET-MAD, 64 runs (159 atoms): 1,761 to 6,635 s each on 4 vCPUs (AMD EPYC, Intel Xeon).", "r²SCAN relaxation, 123 runs (159 atoms): 126 to 4,817 s each on 16 vCPUs (AMD EPYC, Intel Xeon).", "HSE06 single point, 4 runs (159 atoms): 655 to 1,001 s each on 16 vCPUs (Intel Xeon)."]}